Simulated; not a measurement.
{"formula": "MnPaNpO6", "space_group": "P2_1/c", "property": "Bader charges", "method": {"name": "r²SCAN+U (U = 1.7 eV on Mn and 1 eV on Np), with Bader's analysis of the density", "program": "our DFT code", "known_error": "In our tests on over 100 crystals, our DFT code's and VASP's mean charges of an element differed by 0.01 e in the median, and by about 0.3 e at most, in perchlorates, where our DFT code's match a calculation with all the electrons."}, "notes": ["Sites are numbered by element in the order of the structure's list, and are given only where an element's atoms differ by 0.05 e or more.", "A Bader charge is not an oxidation state: in a salt it's usually smaller, and in an alloy it also counts how the atoms share the space.", "Our own script averages the atoms' charges, and gives any maximum of the density on a bond between two like atoms of a non-metal or metalloid to those atoms.", "The values leave out spin–orbit coupling.", "The remaining notes are on the crystal's structure and ground state.", "Few compounds of Pa have been made, so a missing competing phase is likelier than usual.", "The ground state's moments on neptunium are the spins alone, without the orbital moments that spin–orbit coupling brings. The real moments on neptunium, and their order, may be quite different, or they may vanish.", "An order of f orbitals can distort a crystal far more here than it really does.", "In our tests on oxides, the gap in r²SCAN with a U missed measured ones by 0.5 eV on average, and was about as often too wide as too narrow.", "r²SCAN+U can choose the wrong magnetic order, or give one to a crystal that really has none."], "caution": "The crystal's structure or ground state is in some doubt; see the notes after the results.", "values": {"mean_charges_e": {"Mn": 1.55, "Pa": 2.99, "Np": 2.74, "O": -1.21}, "charges_of_unlike_sites_e": {"O1": -1.25, "O2": -1.25, "O3": -1.16, "O4": -1.22, "O5": -1.23, "O6": -1.18}, "mean_basin_volumes_Å3": {"Mn": 12.2, "Pa": 15.7, "Np": 15.0, "O": 14.0}}, "structure": {"cell": {"a": 5.837, "b": 10.45, "c": 8.463, "beta": 101.12}, "sites": [["Mn", "4e", 0.1811, 0.2456, 0.4788], ["Pa", "4e", 0.2671, 0.5748, 0.3475], ["Np", "4e", 0.2875, 0.5807, 0.8477], ["O", "4e", 0.0827, 0.0946, 0.8516], ["O", "4e", 0.0854, 0.7449, 0.4022], ["O", "4e", 0.0965, 0.0813, 0.3507], ["O", "4e", 0.3887, 0.5488, 0.1134], ["O", "4e", 0.3922, 0.5418, 0.6088], ["O", "4e", 0.4946, 0.24, 0.6378]], "relaxed_in": "r²SCAN+U (U = 1.7 eV on Mn and 1 eV on Np)", "starting_structure": "a calculated one from the Alexandria database"}, "ground_state": {"method": "r²SCAN+U", "program": "our DFT code", "energy_above_hull_meV_per_atom": 123, "magnetic_order": "antiferromagnetic", "kind_of_order_is_decided_in_this_method": false}, "notes_on_the_results": {"notes": ["The remaining notes are on the crystal's structure and ground state.", "The crystal's relaxation began in space group P-31c with 18 atoms in the primitive cell, and didn't keep that symmetry.", "Against the structure on which the magnetic orders were first compared, the lowest one's relaxation strains the crystal by up to 11.6% and shifts atoms by up to 1.86 Å."]}, "run_times": {"this_property": ["Our DFT code, r²SCAN+U single point with Bader charges (72 atoms, 48 k-points, spin-polarised): 11 min on 16 vCPUs (Intel Xeon)."]}}